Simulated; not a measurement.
{"formula": "Ag2PtBr4", "space_group": "Cmce", "property": "electric field gradients and quadrupole couplings", "method": {"name": "r²SCAN+rVV10", "program": "dft", "known_error": "In our tests on 74 crystals, 83 quadrupole couplings of various elements lay typically 10% from the measured ones, and within 25% four times in five, though small ones can be far off."}, "notes": ["The gradients are for atoms at rest. Vzz is the tensor's principal value of largest size. A coupling is the size of eQVzz/h, for the isotope's tabulated quadrupole moment Q (Stone, IAEA, INDC(NDS)-0833, 2021). A site's number counts its element's sites in the structure's order.", "Spin–orbit coupling is left out, which can move the gradients at and beside Pt. In our tests it moved some heavy elements' by next to nothing, and Bi's in Bi₂Se₃ by over half.", "The remaining notes are on the crystal's structure and ground state.", "r²SCAN+rVV10 puts Cu's and Ag's filled d levels too high, so such a compound's gap is typically 1 to 2 eV too narrow, and can close."], "caution": "Some of these results are doubtful; see the notes after them.", "values": {"sites": {"Ag": {"Vzz_1e21_V_per_m2": -4.31, "asymmetry": 0.04}, "Pt": {"Vzz_1e21_V_per_m2": null}, "Br1": {"Vzz_1e21_V_per_m2": 29.0, "asymmetry": 0.65, "Vzz_axis": "along a (towards a neighbouring Pt)", "isotope": "79Br", "quadrupole_coupling_size_MHz": 216, "highest_NQR_line_MHz": 115}, "Br2": {"Vzz_1e21_V_per_m2": 34.9, "asymmetry": 0.91, "Vzz_axis": "towards a neighbouring Pt", "isotope": "79Br", "quadrupole_coupling_size_MHz": 261, "highest_NQR_line_MHz": 147}}}, "structure": {"cell": {"a": 10.503, "b": 8.354, "c": 8.345}, "sites": [["Ag", "8e", 0.25, 0.2253, 0.25], ["Pt", "4a", 0, 0, 0], ["Br", "8d", 0.2328, 0, 0], ["Br", "8f", 0, 0.1934, 0.7802]], "relaxed_in": "r²SCAN+rVV10", "starting_structure": "a calculated one, made by putting other elements into a structure from the Materials Project or the Crystallography Open Database and relaxing it with the learned potential PET-OMat"}, "ground_state": {"method": "r²SCAN+rVV10", "program": "dft", "energy_above_hull_meV_per_atom": 41, "magnetic_order": "none"}, "notes_on_the_results": {"notes": ["In 10²¹ V/m², Vzz comes out as −16.3 (asymmetry 0.35) at Pt. That isn't given as a value, since it's what is left of large parts that cancel, on which our codes have disagreed.", "By Löwdin's projections, Br1's p orbital along the axis of Vzz holds 1.60 electrons, and the two across it 1.88 each on average; Br2's p orbital along the axis of Vzz holds 1.58 electrons, and the two across it 1.90 each on average. These counts move charge from anions to cations, so they compare only between sites with like neighbours, and to about 0.03 electron. In our tests such counts followed large changes of a gradient, but not always those of about 10%.", "Where the asymmetry is near 1, Vzz's sign and axis say little."]}, "run_times": {"this_property": ["r²SCAN+rVV10 single point with electric field gradients (14 atoms, 128 k-points): 11 s on 16 vCPUs (Intel Xeon).", "r²SCAN+rVV10 single point (14 atoms, 128 k-points): 20 s on 16 vCPUs (Intel Xeon).", "Together these used 8.3 vCPU-minutes."]}}